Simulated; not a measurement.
{"formula": "MgAg", "space_group": "Pm-3m", "property": "surface energy and work function", "of": {"face": "(1 1 1)", "terminations": ["Ag, with Mg at 0.95 Å beneath it as cut", "Mg, with Ag at 0.95 Å beneath it as cut"]}, "method": {"name": "r²SCAN on a slab", "program": "dft", "known_error": "In our r²SCAN tests, work functions were 0.2 eV too low on average and up to 0.7 (37 faces of 16 crystals), and five elements' mean surface energies within 21% of measurement; compounds' are untested."}, "notes": ["The surface stress is rough: in our test on one face of a metal, it went from 0.8 to 1.9 N/m with the mesh and the thickness.", "The cut breaks 31.7 Mg–Ag (2.86 Å), 15.9 Ag–Ag (3.30 Å) and 15.9 Mg–Mg (3.30 Å) bonds per nm², for the two new faces together.", "The slab's two sides differ, so its energy and stress are their means, and any pair of numbers is in the order of the terminations.", "The slab is bare and stoichiometric. A learned potential (PET-OMat) chose its cut and starting positions, from which r²SCAN relaxed it, with its middle held. A reconstruction may have been missed, and no other thickness was tried."], "values": {"mean_surface_energy_J_per_m2": 1.12, "work_function_eV": [3.91, 3.48], "mean_tensile_surface_stress_averaged_over_directions_N_per_m": 0.6, "outer_atoms_move_out_from_slab_middle_A": [{"Ag": -0.31}, {"Mg": -0.12}]}, "structure": {"cell": {"a": 3.304}, "sites": [["Mg", "1a", 0, 0, 0], ["Ag", "1b", 0.5, 0.5, 0.5]], "relaxed_in": "r²SCAN", "starting_structure": "a measured one from the Crystallography Open Database", "slab": {"atoms": 16, "thickness_A": 15.3, "surface_cell": {"a": 4.67, "b": 4.67, "gamma": 60.0}}}, "ground_state": {"method": "r²SCAN", "program": "dft", "energy_above_hull_meV_per_atom": 0, "magnetic_order": "none"}, "notes_on_the_results": {"notes": ["Another cut of this face gives 1.08 J/m²."]}, "run_times": {"this_property": ["The learned potential PET-OMat, first guess at the structure, which DFT may not use (2 atoms): 9 s on 4 vCPUs (AMD EPYC).", "The learned potential PET-OMat, screening and relaxations of candidate slabs, 3 runs (at most 112 atoms): from 17 s (1 face) to 36 s (7 faces) on 16 vCPUs, summing to 73 s.", "r²SCAN relaxation in a fixed cell, 5 runs (cell with vacuum): from 10 s (10 atoms, 121 k-points, 4 steps) to 33 s (32 atoms, 40 k-points, 4 steps) on 16 vCPUs (AMD EPYC), summing to 86 s.", "r²SCAN single point, 3 runs (cell with vacuum): from 15 s (14 atoms, 204 k-points) to 27 s (32 atoms, 84 k-points) on 16 vCPUs (AMD EPYC), summing to 67 s.", "r²SCAN single point, 7 runs: from 10 s (2 atoms, 5,780 k-points) to 49 s (4 atoms, 2,856 k-points) on 4 vCPUs (AMD EPYC), summing to 2.9 min.", "Together these used 73 vCPU-minutes.", "These runs were for 5 cuts of its faces together."]}}